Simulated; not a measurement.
{"reaction": "[TaMe5]2 → 2 TaMe5", "what": "Splitting the dimer of pentamethyltantalum, in the gas", "ligands": {"Me": "methyl"}, "about": "Each species is calculated as one uncharged molecule in vacuum, in its lowest form found, whatever its form in a real solid, liquid or vapour. Molecules are chosen to fill series, and some have never been made.", "series": ["Splitting the dimer of MMe5, in the gas", "Splitting the dimer of TaZ5, in the gas"], "method": {"program": "The DFT code, in Gaussian basis sets, with all electrons and scalar relativity (X2C).", "structures": "Shapes, conformers and spins were searched with the learned potential OrbMol-v2. The lowest few of each spin were then relaxed in PBE0-D3(BJ), which also gave the harmonic vibrations. That used x2c-TZVPPall on C and H, and the energies' basis on other atoms.", "energies": "Single points on those structures, each with a search for lower electronic states, in x2c-TZVPPall (quadruple zeta from K on) with added diffuse functions, and with no counterpoise correction. Open shells are unrestricted, and so is a singlet where that lowers it. Each species has the spin that is lowest in ωB97M-V, which is the main method. ωB97M(2) is a double hybrid.", "CCSD(T)": "On restricted Hartree–Fock orbitals, in x2c-TZVPPall, plus MP2's change on going to x2c-QZVPPall with added diffuse functions. Hf to Hg instead have cc-pwCVTZ-PP and cc-pwCVQZ-PP, with core potentials. The valence is correlated, with any shells just under it, and the rest is frozen. It isn't extrapolated to a complete basis.", "thermal_terms": "An ideal gas at 1 bar, of rigid rotors with PBE0-D3(BJ)'s unscaled harmonic vibrations. The entropy of modes under about 100 cm⁻¹ is damped by Grimme's formula. Only one conformer counts, so entropies and free energies of floppy molecules are rough. All the methods share these terms, and the spin–orbit shift.", "charges_and_bond_orders": "Intrinsic charges and spin populations come from the DFT code's own form of intrinsic atomic orbitals, and bond orders are Wiberg–Mayer indices in similar orbitals.", "spin_orbit_coupling": "Its shift is that of self-consistent two-component PBE0, in a triple-zeta basis with spin–orbit core potentials on heavy atoms. A light degenerate radical has its first-order lowering instead, and a free F, Cl or Br atom has its hydride's shift plus that lowering (an atom's from the DFT code's built-in PBE atom)."}, "check_against_measurements": "This reaction counts as unchecked, as the check had too few cases like it. On 20 measured enthalpies of splitting dimers (halides of Li, Na, K, Al, Ga, In, Sn and Fe, and Al2Me6), ωB97M-V is off by a mean of 5 kJ/mol (3.1%), and passes the marks that were set beforehand.", "check_of_the_search": "Of 139 random reactions that were searched again, with 2.5 times the effort and other random starts, 0 of 263 species and 2 of 32 saddles came out over 4 kJ/mol lower. The largest fall in a barrier was 41 kJ/mol (13%). The reaction enthalpies moved by a mean of 0.1 kJ/mol (0.04%). That leaves out 1 whose repeat hadn't ended.", "products_less_reactants": {"enthalpy_at_298_K_kJ_per_mol": {"ωB97M-V": 13.0, "PBE0-D3(BJ)": 14.8, "r²SCAN-D4": 9.5, "ωB97M(2)": 12.5, "CCSD(T)": 14.2}, "agreement": "The 5 values agree on its sign. They span 5 kJ/mol, or 41% of ωB97M-V's.", "its_parts_kJ_per_mol": {"ωB97M-V electronic energy": 18.3, "spin–orbit shift": 0.1, "PBE0-D3(BJ) zero-point energy": -2.1, "heating to 298 K": -3.2}, "PBE0-D3(BJ)_entropy_at_298_K_J_per_mol_K": 155, "ωB97M-V_Gibbs_energy_at_1_bar_kJ_per_mol": {"298 K": -33, "500 K": -70, "700 K": -106}, "D3(BJ)_dispersion's_part_of_PBE0's_value_kJ_per_mol": 22.0}, "ceilings_on_the_rate": {"method": "A rough ceiling, as no path was searched: the equilibrium constant, times the rate at which the two products would rejoin if every collision of hard spheres 5 Å across did so, and at most kT/h. A barrier to rejoining, a change of spin or the need to line up makes the real rate lower, perhaps by powers of ten. It's the forward rate alone, in the high-pressure limit, so a small molecule at a reactor's pressure can be far slower, and a surface far faster. The rates aren't checked against measurements, and an error of 10 kJ/mol changes one 8-fold at 300 °C. The methods share their entropies, whose error can be tenfold too, and isn't in the spread.", "200 °C": "In every method it's at the cap that kT/h sets, 10^13.0 per s, so the energies don't limit it.", "300 °C": "In every method it's at the cap that kT/h sets, 10^13.1 per s, so the energies don't limit it.", "400 °C": "In every method it's at the cap that kT/h sets, 10^13.1 per s, so the energies don't limit it."}, "species": [{"species": "[TaMe5]2", "name": "pentamethyltantalum dimer", "formula": "C10H30Ta2", "spin": "singlet", "starts_relaxed": {"by the learned potential": 40, "by DFT, until clearly higher": 3}, "in_PBE0-D3(BJ)": {"bonds_to_the_centre": [{"ligand": "Me", "count": 8, "distances_Å": {"Ta–C": 2.163}, "bond_order": 0.89, "relaxed_force_constant_N_per_m": 193, "ligand's_intrinsic_charge_e": -0.31}, {"ligand": "Me", "count": 2, "distances_Å": {"Ta–C": 2.135}, "bond_order": 0.91, "relaxed_force_constant_N_per_m": 228, "ligand's_intrinsic_charge_e": -0.34}], "angles_degrees": {"C–Ta–C": [82, 112, 113, 135, 136]}, "distance_between_the_centres_Å": 5.642, "bond_order_between_the_centres": 0.0, "centre's_charge_e": {"intrinsic": 1.58, "Bader": 2.37}, "dipole_moment_D": 0.01, "highest_filled_level_eV": -7.05, "orbital_gap_eV": 5.66, "zero_point_energy_kJ_per_mol": 919.1, "entropy_at_298_K_J_per_mol_K": 758, "strongest_harmonic_infrared_bands_[cm⁻¹,km/mol]": [[496, 107], [515, 117], [653, 81], [1192, 98], [3090, 145]], "atoms_Å": "Ta 0.000 0.000 0.000; C 0.563 -0.470 -2.035; H 1.529 -0.986 -2.047; H -0.155 -1.085 -2.581; H 0.679 0.474 -2.583; C 0.543 -2.074 0.292; H 1.586 -2.192 -0.028; H -0.058 -2.786 -0.279; H 0.482 -2.349 1.349; C -1.601 1.040 -1.016; H -1.180 1.678 -1.802; H -2.346 0.389 -1.478; H -2.122 1.687 -0.300; C 1.378 1.332 0.940; H 2.282 1.470 0.336; H 0.931 2.321 1.099; H 1.689 0.948 1.919; C -2.828 -2.874 -1.913; H -2.227 -3.755 -2.157; H -2.158 -2.107 -1.520; H -3.257 -2.488 -2.847; Ta -4.456 -3.409 -0.593; C -5.047 -2.913 1.428; H -6.011 -2.392 1.420; H -4.334 -2.293 1.976; H -5.175 -3.848 1.987; C -4.991 -1.338 -0.917; H -6.042 -1.220 -0.622; H -4.406 -0.621 -0.336; H -4.906 -1.068 -1.974; C -2.870 -4.439 0.456; H -3.301 -5.061 1.248; H -2.125 -3.783 0.913; H -2.346 -5.100 -0.244; C -5.820 -4.752 -1.538; H -6.705 -4.932 -0.916; H -5.349 -5.722 -1.734; H -6.165 -4.350 -2.498; C -1.612 -0.551 1.334; H -2.193 0.336 1.609; H -2.303 -1.292 0.930; H -1.178 -0.968 2.251"}}, {"species": "TaMe5", "name": "pentamethyltantalum", "formula": "C5H15Ta", "spin": "singlet", "starts_relaxed": {"by the learned potential": 16, "by DFT, until clearly higher": 1}, "in_PBE0-D3(BJ)": {"bonds_to_the_centre": [{"ligand": "Me", "count": 4, "distances_Å": {"Ta–C": 2.163}, "bond_order": 0.89, "relaxed_force_constant_N_per_m": 194, "ligand's_intrinsic_charge_e": -0.31}, {"ligand": "Me", "count": 1, "distances_Å": {"Ta–C": 2.135}, "bond_order": 0.91, "relaxed_force_constant_N_per_m": 228, "ligand's_intrinsic_charge_e": -0.34}], "angles_degrees": {"C–Ta–C": [82, 112, 113, 135, 136]}, "centre's_charge_e": {"intrinsic": 1.59, "Bader": 2.37}, "dipole_moment_D": 1.35, "highest_filled_level_eV": -7.15, "orbital_gap_eV": 5.72, "zero_point_energy_kJ_per_mol": 458.5, "entropy_at_298_K_J_per_mol_K": 457, "strongest_harmonic_infrared_bands_[cm⁻¹,km/mol]": [[496, 53], [516, 70], [575, 49], [1196, 78], [3090, 66]], "atoms_Å": "Ta 0.000 0.000 0.000; C 0.094 1.225 1.780; H -0.417 2.179 1.612; H 1.106 1.441 2.131; H -0.431 0.700 2.588; C -2.003 -0.546 -0.497; H -2.026 -1.443 -1.128; H -2.515 0.255 -1.043; H -2.591 -0.761 0.404; C 0.614 1.854 -0.932; H 0.626 1.748 -2.022; H -0.120 2.629 -0.676; H 1.596 2.213 -0.616; C 1.444 -0.814 -1.390; H 2.468 -0.464 -1.238; H 1.450 -1.908 -1.347; H 1.140 -0.518 -2.402; C 0.923 -1.444 1.320; H 0.408 -1.470 2.285; H 0.825 -2.434 0.858; H 1.986 -1.274 1.509"}}], "notes_on_the_results": {"remarks": ["The lowest dimer found is a loose pair, with no bonded bridge."]}, "run_times": ["search over shapes, conformers and spins, with the learned potential OrbMol-v2, 2 runs (21 to 42 atoms): 87 to 973 s each on 4 vCPUs (AMD EPYC).", "PBE0-D3(BJ) relaxations and vibrations, in the DFT code (42 atoms): 4,998 s on 16 vCPUs (AMD EPYC).", "single points in four functionals, with PBE0's charges and bond orders, in the DFT code (42 atoms): 427 s on 16 vCPUs (AMD EPYC).", "PBE0-D3(BJ) relaxations and vibrations, in the DFT code (21 atoms): 262 s on 8 vCPUs (AMD EPYC).", "single points in four functionals, with PBE0's charges and bond orders, in the DFT code (21 atoms): 155 s on 8 vCPUs (AMD EPYC).", "PBE0 single points without and with spin–orbit coupling, in the DFT code (42 atoms): 48 s on 16 vCPUs (AMD EPYC).", "CCSD(T) in a triple-zeta basis, and MP2 in a quadruple-zeta one, in the DFT code (42 atoms): 209 s on one H100.", "PBE0 single points without and with spin–orbit coupling, in the DFT code (21 atoms): 17 s on 8 vCPUs (AMD EPYC).", "CCSD(T) in a triple-zeta basis, and MP2 in a quadruple-zeta one, in the DFT code (21 atoms): 242 s on 32 vCPUs (AMD EPYC)."]}